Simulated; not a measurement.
{"formula": "Ta2O5", "space_group": "Cm", "property": "point defect", "of": {"defect": "O vacancy", "site": ["O", "2a", 0.3158, 0, 0.161]}, "method": {"name": "r²SCAN supercell at one k-point, searched from several starting structures in PBEsol, corrected for its size, and set against HSE06's band edges", "program": "VASP 6.6.1, with our DFT code for the band edges and the permittivity, and pydefect 0.10.1 for the correction", "known_error": "Seven anion vacancies' levels were 0.6 eV from measured ones on average; formation energies were 0.5 eV off for Schottky and Frenkel pairs, nearly all in halides, and a like calculation of neutral oxygen vacancies was 0.8 eV off."}, "notes": ["Only the nearest neighbours are listed, so longer bonds may be left out. In such a compound of Ta, HSE06's gap may be too wide as well as too narrow, and the levels' depths err with it. The edges' error also passes into the formation energies of charged states, and of those with a shallow or localised carrier.", "The remaining notes are on the crystal's structure and ground state.", "In a wide-gap oxide of Ti, V, Nb, Ta, Mo or W, the gap in r²SCAN is typically 0 to 15% below the measured edge of absorption, by our tests."], "caution": "Some of these results are doubtful; see the notes after them.", "structure": {"cell": {"a": 12.646, "b": 6.989, "c": 7.149, "beta": 121.84}, "sites": [["Ta", "2a", 0, 0, 0], ["Ta", "2a", 0.0483, 0, 0.5536], ["Ta", "2a", 0.4796, 0, 0.4523], ["Ta", "2a", 0.5438, 0, 0.0457], ["Ta", "4b", 0.2739, 0.2641, 0.0405], ["O", "2a", 0.0739, 0, 0.3191], ["O", "2a", 0.3158, 0, 0.161], ["O", "2a", 0.5091, 0, 0.7393], ["O", "2a", 0.5946, 0, 0.3662], ["O", "2a", 0.7285, 0, 0.1449], ["O", "2a", 0.8262, 0, 0.9457], ["O", "2a", 0.9562, 0, 0.7042], ["O", "4b", 0.1249, 0.208, 0.0603], ["O", "4b", 0.165, 0.1949, 0.737], ["O", "4b", 0.4238, 0.2005, 0.9943], ["O", "4b", 0.4255, 0.269, 0.3751]], "relaxed_in": "r²SCAN", "starting_structure": "a calculated one from the Materials Project"}, "values": {"host_band_gap_eV": 4.64, "stable_charges": [2, 0], "further_charges_may_be_stable": true, "transition_levels": [{"charges": "+2/0", "above_valence_band_eV": 3.82, "below_conduction_band_eV": 0.82}], "formation_energy_with_fermi_level_at_valence_band_top_eV": {"+2": -5.15, "0": 2.49}, "formation_energy_with_fermi_level_in_mid_gap_eV": -0.51, "growth_for_these_energies": {"favours_the_defect": "most", "chemical_potentials_from_elements_at_0_K_eV": {"O": -2.72}, "in_equilibrium_with": ["solid Ta₁₂O₂₉ (structure by analogy)"]}, "opposite_growth": {"chemical_potentials_from_elements_at_0_K_eV": {"O": -1.1}, "in_equilibrium_with": ["O₂ gas at 1000 K and 1 bar"], "adds_to_formation_energy_eV": 1.62}}, "ground_state": {"method": "r²SCAN", "program": "our DFT code", "energy_above_hull_meV_per_atom": 56, "magnetic_order": "none"}, "notes_on_the_results": {"notes": ["Charges from +2 to 0 were calculated, in a supercell of 84 atoms whose images lie 10.0 Å apart. There, at one mean-value k-point, away from Γ, VASP relaxed nine defect structures with PBEsol, and then, with r²SCAN, the best at each charge that the defect held. A relaxation stops, often at its first step in the second functional, once it is predicted to gain under 4 meV more in the first or 8 meV in the second, and that gain is counted. One that runs out of steps may have up to 50 meV left. The size correction (after Kumagai and Oba) uses a static permittivity of 22 to 33 by axis. Of three sites it is on the one that is lowest at a charge of +2, by 0.49 and 1.65 eV in PBEsol. Its other charges were started only there, and on another site its levels may differ. Of the eleven sites that O has, only three were calculated.", "Aligned by the mean electrostatic potential, HSE06's valence-band top lies 0.70 eV below r²SCAN's, and its conduction-band bottom 0.36 eV above r²SCAN's, whose gap is 3.57 eV with the supercell's settings. These values leave out spin–orbit coupling, which narrows the ground state's gap by 0.04 eV. Unless it is said below, a deep level stays put while those edges move, so its depth changes by that edge's shift.", "The level (+2/0) takes more than one electron at once (negative U), and there the charge +1 lies 0.14 eV higher with its electron self-trapped (and its self-interaction taken out).", "At a charge of +2, one O atom nearby moves 1.0 Å, to lie between two empty sites, and then has 2 Ta at 1.91 to 1.94 Å, while 4 other O atoms move 0.5 to 0.8 Å. At a charge of 0, its 3 nearest Ta (at first 1.99 to 2.02 Å away) move about 0.05 Å inwards, and its 2 nearest O (at first 2.36 Å away) move about 0.05 Å inwards.", "The following capture's numbers are only for information, and aren't settled, since one of its two states is never stable. At a charge of +1 the defect can capture a hole from the valence-band top, which frees 3.96 eV. The atoms then move, by 4.0 amu^½ Å in mass-weighted distance, and give 1.05 eV to phonons, so the emission peaks at 2.92 eV. Of that relaxation, 0.38 eV is the correction for the cell's size, mostly for the ions' polarisation beyond it. The motion and its forces are only those within the cell. By the forces that set off that motion, the phonons' mean energy is 72 meV, and so the Huang–Rhys factor is 15. That makes the band 0.65 eV wide at half its height in the cold, and 0.69 eV at 300 K. The two states' parabolas cross 2.0 eV up, which is the classical barrier to capture without light. Any error in HSE06's gap passes into these energies. This capture is at the level (+2/+1), 3.96 eV above the valence-band top and 0.67 eV below the conduction-band bottom. That isn't among the levels above, since the state at a charge of +1 misses being stable by 0.14 eV where it comes nearest. In that state the electron traps itself. It is shared by two Ta, which close from 3.27 to 3.03 Å and hold 38% and 30% of its orbital.", "No run was made at a negative charge, since the search stops where PBEsol shows no level of the defect's own for more electrons, so such a state isn't ruled out.", "With the Fermi level at the valence-band top, the formation energy is −1.18 eV at a charge of +1. By these runs that charge is never stable.", "O₂ is taken as no richer than at 1000 K and 1 bar, and all else is at 0 K. With the Fermi level less than 2.57 eV above the valence-band top its energy is below zero, so it would form until it had pushed the Fermi level back.", "The remaining notes are on the crystal's structure and ground state.", "The crystal lies 56 meV per atom above another structure of this formula, one built by analogy with a form of Nb₂O₅, in space group C2/c.", "Another structure of this formula, one from the Materials Project in space group C2/m, lies 42 meV per atom below the crystal."]}, "run_times": {"this_property": ["Our DFT code, r²SCAN single point (21 atoms, 48 k-points): 16 s on 4 vCPUs (AMD EPYC).", "Our DFT code, HSE06 single point with band energies (21 atoms, 3×3×3 k-mesh, bands at 6 k-points): 1.9 min on 16 vCPUs (AMD EPYC).", "Our DFT code, r²SCAN single point with band energies (21 atoms, 75 k-points, bands at 4 k-points): 26 s on 4 vCPUs (AMD EPYC).", "Our DFT code, r²SCAN DFPT Γ-point phonons, permittivity and Born charges with their ground state (21 atoms, 48 k-points, further k-points of its own for the field's response): 69 s on 16 vCPUs (AMD EPYC).", "pydefect, finite-size charge corrections, 13 runs: 2 to 9 s each on 4 vCPUs (AMD EPYC), summing to 40 s.", "Its runs, timed or not, include those on the perfect crystal, and any on an element, but not those behind its hull of competing phases."]}}